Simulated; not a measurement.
{"formula": "WCrP2", "space_group": "Pmc2_1", "property": "orbital make-up of the electronic states", "method": {"name": "r²SCAN, with Löwdin's projections of the states", "program": "our DFT code", "known_error": "In our tests on 61 crystals, our DFT code and VASP agreed within 0.05 eV on a centre and 1 point on a share nine times in ten, but another choice of orbitals often changes a share by 10 to 60% of itself, and typically moves a centre by 0.1 eV, or by 0.3 for an early metal's d and 0.7 for a metal's p."}, "notes": ["Our DFT code projects the states on free atoms' orbitals, made orthogonal by Löwdin's method, and our own script averages over energy, so counts and shares are approximate.", "A shell's centre is the mean energy of the middle 80% of its filled states, over all its element's atoms, and its marks are the means around their 10% and 90% points. Its count includes its share of the bonds, so a formally empty shell has one too.", "Energies are from the Fermi level, and states are counted down to −17 eV. A shell may have gaps between its marks, so its centre is a mean and needn't be a level. Weight in a distant band can pull a mark far out, and the centre too.", "Densities of states are of both spins, and are converged to about 5%, except beside narrow peaks and in dips. Those at the Fermi level are averaged over about 0.1 eV, so beside a steep edge they take in its tail.", "The rest of the states lies in shells that aren't named, such as most elements' outer s, or in no orbital, as between the atoms. Most metals' empty p shells aren't projected on, so their neighbours' counts and shares take in part of that weight.", "These states are calculated without spin–orbit coupling, which would split W 5d.", "The remaining notes are on the crystal's structure and ground state.", "r²SCAN puts the magnetic metals Cr, Fe and Co too low in energy beside many of their compounds, so one that has been made can seem unstable, most of all where that element is among its competing phases.", "r²SCAN can give a metal moments that are too large, or that the real one lacks, and can choose the wrong order."], "caution": "The crystal's structure or ground state is in some doubt; see the notes after the results.", "values": {"filled_shells": {"W 5d": {"electrons_per_atom": 5.2, "centre_eV": -3.4, "lower_mark_eV": -8.3, "upper_mark_eV": -0.6}, "Cr 3d": {"electrons_per_atom": 5.2, "centre_eV": -2.39, "lower_mark_eV": -6.0, "upper_mark_eV": -0.5}, "P 3p": {"electrons_per_atom": 3.5, "centre_eV": -4.74, "lower_mark_eV": -7.7, "upper_mark_eV": -2.2}}, "states_at_the_fermi_level_per_eV_per_atom": 0.49, "mean_states_per_eV_per_atom_in_ranges_from_the_fermi_level": {"−1.5 to 0 eV": 0.58, "−0.3 to 0 eV": 0.55, "0 to 0.3 eV": 0.53, "0 to 1.5 eV": 0.54}, "shares_at_the_fermi_level_percent": {"Cr 3d": 46, "W 5d": 37, "P 3p": 10, "the rest": 7}, "states_at_the_fermi_level_per_eV_per_atom_of_its_element": {"W 5d": 0.72, "Cr 3d": 0.91, "P 3p": 0.096}}, "structure": {"cell": {"a": 3.215, "b": 6.143, "c": 5.561}, "sites": [["W", "2a", 0, 0.0537, 0], ["Cr", "2b", 0.5, 0.44, 0.0129], ["P", "2a", 0, 0.3263, 0.3175], ["P", "2b", 0.5, 0.1964, 0.6926]], "relaxed_in": "r²SCAN", "starting_structure": "a calculated one from the Materials Project"}, "ground_state": {"method": "r²SCAN", "program": "our DFT code", "energy_above_hull_meV_per_atom": 78, "magnetic_order": "antiferromagnetic"}, "notes_on_the_results": {"notes": ["Within 1.5 eV of the Fermi level the density of states, per eV and atom and averaged over about 0.1 eV, is highest (0.86) at −1.20 eV. Within 1.5 eV of the Fermi level it is lowest (0.37) at −0.95 eV.", "The remaining notes are on the crystal's structure and ground state.", "The crystal lies 78 meV per atom above another structure of this formula, one from our own calculations in space group P6_3/mmc.", "Against the structure on which the magnetic orders were first compared, the lowest one's relaxation strains the crystal by up to 1.9% and shifts atoms by up to 0.05 Å."]}, "run_times": {"this_property": ["Our DFT code, r²SCAN single point with density of states (16 atoms, 252 k-points, 12×12×12 k-mesh for the density of states, spin-polarised): 87 s on 16 vCPUs (AMD EPYC)."]}}